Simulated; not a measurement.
{"formula": "Ag2Pt3O8", "space_group": "C2/m", "property": "phonon spectrum", "method": {"name": "harmonic phonons by finite displacements in r²SCAN", "program": "The DFT code for the forces and phonopy 4.13 for the interpolation, with our own scripts for the force constants and sums", "known_error": "In our tests on crystals that r²SCAN makes magnetic metals, the highest optical frequency at Γ, without any longitudinal shift, was typically 4% from the measured one and at worst 19% (12 crystals), but it gave a stable ferromagnet (hcp Co) a large imaginary mode in two programs."}, "notes": ["The force constants are from frozen waves at 6 distinct wavevectors, on a superlattice that is at least 10 Å across. The softest waves were calculated again with more k-points.", "The electrons are smeared by 0.15 eV, which weakens any anomaly that comes from the Fermi surface.", "The sums over the modes are given whether or not the crystal survives to each temperature, and leave out anharmonicity, thermal expansion, the electrons' part and the spins' part.", "The k-points can move a metal's low modes far: in our tests a denser mesh raised one by half in one metal, and made a large imaginary one real in another.", "The spectrum is that of this magnetic state, and weak moments that the real metal lacks could hide an instability.", "An instability that the Fermi surface causes between the calculated wavevectors could be missed, as could a weak one to a uniform strain.", "The Debye temperature is that of a Debye spectrum with the same mean frequency, and can lie far from the usual one, which rests on the sound waves.", "Wavevectors q are in the reciprocal axes of the conventional cell.", "The values leave out spin–orbit coupling.", "The remaining notes are on the crystal's structure and ground state.", "Without a U, r²SCAN can turn an insulating oxide or halide with moments into a metal.", "r²SCAN can give a metal moments that are too large, or that the real one lacks, and can choose the wrong order."], "caution": "Some of these results are doubtful; see the notes after them.", "values": {"has_imaginary_modes": false, "highest_frequency_cm-1": 628, "optical_frequencies_at_gamma_cm-1": [65, 86, 87, 99, 112, 117, 143, 145, 178, 186, 237, 239, 251, 283, 306, 348, 355, 368, 469, 470, 494, 511, 517, 526, 528, 533, 538, 539, 559, 561, 561, 563, 564, 590, 598, 625], "frequencies_at_zone_boundary_cm-1": {"q = (1, 0, 0)": [19, 38, 64, 67, 79, 90, 100, 119, 123, 133, 138, 182, 188, 234, 238, 281, 296, 304, 306, 329, 389, 462, 466, 491, 504, 514, 514, 522, 530, 533, 539, 556, 562, 562, 567, 575, 602, 602, 628], "q = (1, 0, 1/2)": [36, 59, 68, 75, 90, 95, 101, 114, 115, 122, 154, 163, 189, 211, 267, 268, 280, 285, 334, 349, 378, 459, 482, 484, 503, 520, 522, 523, 536, 537, 544, 547, 548, 566, 575, 580, 594, 609, 623], "q = (1/2, 1/2, 1/2)": [53, 63, 80, 88, 89, 94, 102, 113, 114, 127, 154, 169, 190, 208, 217, 261, 286, 289, 344, 359, 372, 470, 497, 501, 503, 508, 522, 528, 533, 539, 541, 544, 558, 567, 574, 576, 581, 614, 616], "q = (1/2, 1/2, 0)": [53, 54, 61, 67, 72, 99, 100, 111, 121, 142, 153, 159, 170, 225, 261, 264, 274, 305, 322, 349, 372, 474, 475, 487, 508, 514, 524, 527, 529, 535, 548, 550, 566, 568, 569, 572, 579, 613, 623], "q = (0, 0, 1/2)": [55, 59, 64, 79, 79, 88, 98, 115, 122, 127, 151, 152, 187, 213, 237, 264, 280, 280, 354, 374, 376, 464, 484, 488, 507, 520, 526, 534, 538, 541, 542, 544, 545, 564, 568, 572, 592, 600, 620]}, "dispersion_cm-1": {"(ζ, 0, 0)": {"ζ = 0": [0, 0, 0, 65, 86, 87, 99, 112, 117, 143, 145, 178, 186, 237, 239, 251, 283, 306, 348, 355, 368, 469, 470, 494, 511, 517, 526, 528, 533, 538, 539, 559, 561, 561, 563, 564, 590, 598, 625], "ζ = 1/2*": [16, 22, 54, 64, 78, 88, 98, 117, 120, 140, 142, 180, 187, 235, 239, 265, 282, 305, 335, 338, 383, 466, 468, 493, 508, 517, 520, 524, 531, 535, 539, 558, 562, 562, 565, 570, 597, 600, 626], "ζ = 1": [19, 38, 64, 67, 79, 90, 100, 119, 123, 133, 138, 182, 188, 234, 238, 281, 296, 304, 306, 329, 389, 462, 466, 491, 504, 514, 514, 522, 530, 533, 539, 556, 562, 562, 567, 575, 602, 602, 628]}, "(0, ζ, 0)": {"ζ = 0": [0, 0, 0, 65, 86, 87, 99, 112, 117, 143, 145, 178, 186, 237, 239, 251, 283, 306, 348, 355, 368, 469, 470, 494, 511, 517, 526, 528, 533, 538, 539, 559, 561, 561, 563, 564, 590, 598, 625], "ζ = 1/2*": [48, 57, 61, 65, 75, 95, 102, 112, 122, 142, 153, 158, 170, 225, 261, 264, 275, 305, 322, 349, 372, 475, 475, 487, 507, 513, 524, 528, 529, 534, 547, 551, 565, 569, 570, 572, 579, 613, 623], "ζ = 1": [19, 38, 64, 67, 79, 90, 100, 119, 123, 133, 138, 182, 188, 234, 238, 281, 296, 304, 306, 329, 389, 462, 466, 491, 504, 514, 514, 522, 530, 533, 539, 556, 562, 562, 567, 575, 602, 602, 628]}, "(0, 0, ζ)": {"ζ = 0": [0, 0, 0, 65, 86, 87, 99, 112, 117, 143, 145, 178, 186, 237, 239, 251, 283, 306, 348, 355, 368, 469, 470, 494, 511, 517, 526, 528, 533, 538, 539, 559, 561, 561, 563, 564, 590, 598, 625], "ζ = 1/4*": [19, 37, 57, 83, 85, 88, 104, 110, 120, 131, 145, 151, 196, 219, 250, 253, 282, 294, 353, 361, 374, 468, 476, 495, 505, 515, 529, 533, 533, 539, 541, 551, 551, 562, 567, 570, 595, 596, 622], "ζ = 1/2": [55, 59, 64, 79, 79, 88, 98, 115, 122, 127, 151, 152, 187, 213, 237, 264, 280, 280, 354, 374, 376, 464, 484, 488, 507, 520, 526, 534, 538, 541, 542, 544, 545, 564, 568, 572, 592, 600, 620]}}, "density_of_states": {"bin_width_cm-1": 40, "percent_of_modes": [1, 8, 12, 8, 3, 4, 6, 4, 4, 3, 0, 4, 9, 17, 11, 5]}, "mean_frequency_cm-1": 346, "mean_frequency_by_element_cm-1": {"Ag": 94, "Pt": 195, "O": 466}, "debye_temperature_of_the_mean_frequency_K": 664, "widest_gap_cm-1": 70, "branch_groups": [{"branches": 21, "range_cm-1": [0, 389], "kinetic_energy_percent": {"Pt": 38, "O": 33, "Ag": 29}}, {"branches": 18, "range_cm-1": [459, 628], "kinetic_energy_percent": {"O": 95}}], "zero_point_energy_meV_per_atom": 64.4, "vibrational_free_energy_meV_per_atom": {"50 K": 64, "100 K": 61, "200 K": 50, "298 K": 31, "600 K": -63, "1000 K": -243}, "vibrational_entropy_J_per_K_mol_atoms": {"50 K": 2.6, "100 K": 7.0, "200 K": 15.0, "298 K": 21.9, "600 K": 36.9, "1000 K": 49.1}, "isochoric_heat_capacity_J_per_K_mol_atoms": {"50 K": 4.4, "100 K": 8.5, "200 K": 15.1, "298 K": 19.1, "600 K": 23.2, "1000 K": 24.3}, "isochoric_specific_heat_at_298_K_J_per_g_K": 0.268, "mean_on_site_force_constant_N_per_m": {"Ag": 68, "Pt": 650, "O": 221}, "rms_displacement_along_one_axis_at_298_K_Å": null, "rms_displacement_along_one_axis_at_0_K_Å": null, "rms_displacement_by_axis_at_298_K_Å": null}, "structure": {"cell": {"a": 10.729, "b": 6.199, "c": 5.293, "beta": 106.09}, "sites": [["Ag", "4i", 0.2929, 0, 0.8846], ["Pt", "2a", 0, 0, 0], ["Pt", "4h", 0, 0.2537, 0.5], ["O", "4i", 0.0961, 0, 0.3897], ["O", "4i", 0.3977, 0, 0.5708], ["O", "8j", 0.1066, 0.2202, 0.8722]], "relaxed_in": "r²SCAN", "starting_structure": "a calculated one from the Alexandria database"}, "ground_state": {"method": "r²SCAN", "program": "dft", "energy_above_hull_meV_per_atom": 50, "magnetic_order": "ferromagnetic", "kind_of_order_is_decided_in_this_method": false}, "notes_on_the_results": {"notes": ["No mode is imaginary at the wavevectors that were calculated. Between them the interpolation dips to 10i cm⁻¹ in a few modes, which is probably its own error. Calculated directly at q = (1/4, 0, −1/4), where it gave 6i, the lowest mode is 17 cm⁻¹.", "The zone's boundary is listed only where a wave doubles the cell. The softest mode there has 62% of its kinetic energy on Pt, 26% on Ag and 13% on O, and moves the atoms mostly along c.", "The displacements are unsettled and may be far off, and the sums at 50 to 200 K are less sure than the rest, since they rest on the longest waves, which the interpolation makes too soft.", "It's calculated as a metal, without LO–TO splitting, so if the real crystal has a gap, the top of each band of modes may be too low.", "The forces are those of its calculated ferromagnetic order at 0 K.", "The dispersion's lines are in the reciprocal axes of the conventional cell, and run from Γ up to the wave that doubles the primitive cell. A point with * is interpolated, which is least sure for the lowest branches, and can make a real mode imaginary. Here the interpolation may well make the lowest modes too soft.", "The remaining notes are on the crystal's structure and ground state.", "The magnetic order is undecided, since the lowest states are too close to rank with confidence.", "Spin–orbit coupling takes the ground state's density of states at the Fermi level from 0.22 to 0.28 per eV per atom."]}, "run_times": {"this_property": ["r²SCAN single point, 133 runs (spin-polarised): from 19 s (13 atoms, 256 k-points) to 10 min (104 atoms, 36 k-points) on 16 vCPUs, summing to 3.6 h.", "phonopy, phonon spectrum and thermal properties from given force constants (13 atoms): 3 s on 4 vCPUs (AMD EPYC).", "phonopy, phonon density of states from given force constants (13 atoms): 2 s on 4 vCPUs (AMD EPYC).", "phonopy, phonon dispersion from given force constants (13 atoms): 2 s on 4 vCPUs (AMD EPYC).", "Together these used 58 vCPU-hours."]}}